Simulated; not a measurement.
{"formula": "La7ReCl12", "space_group": "R-3", "property": "orbital make-up of the electronic states", "method": {"name": "r²SCAN+rVV10, with Löwdin's projections of the states", "program": "our DFT code", "known_error": "In our tests on 61 crystals, our DFT code and VASP agreed within 0.05 eV on a centre and 1 point on a share nine times in ten, but another choice of orbitals often changes a share by 10 to 60% of itself, and typically moves a centre by 0.1 eV, or by 0.3 for an early metal's d and 0.7 for a metal's p."}, "notes": ["Our DFT code projects the states on free atoms' orbitals, made orthogonal by Löwdin's method, and our own script averages over energy, so counts and shares are approximate.", "A shell's centre is the mean energy of the middle 80% of its filled states, over all its element's atoms, and its marks are the means around their 10% and 90% points. Its count includes its share of the bonds, so a formally empty shell has one too.", "Energies are from the valence-band top, and states are counted down to −12 eV, or −17 for La 5d and Cl 3p. A shell may have gaps between its marks, so its centre is a mean and needn't be a level. Weight in a distant band can pull a mark far out, and the centre too.", "The shares of the highest filled and the lowest empty state are means over any states that are degenerate with them. Those within 0.3 eV can differ, since a flatter band nearby can outweigh that state.", "The rest of the states lies in shells that aren't named, such as most elements' outer s, or in no orbital, as between the atoms. Most metals' empty p shells aren't projected on, so their neighbours' counts and shares take in part of that weight.", "The d shell of La is wide enough to take in part of the neighbours' states, so its weight in the filled states can be too high.", "The f shell of La is empty in the free atom, so its count is mixed in from other states, and its weight in the filled states depends much on the projection.", "r²SCAN puts the empty f levels of La too low, so their share of the lowest empty states can be too high.", "These states are calculated without spin–orbit coupling, which would split Re 5d.", "The remaining notes are on the crystal's structure and ground state.", "r²SCAN+rVV10 can choose the wrong magnetic order, or give one to a crystal that really has none."], "caution": "The crystal's structure or ground state is in some doubt; see the notes after the results.", "values": {"filled_shells": {"La 5d": {"electrons_per_atom": 1.7, "centre_eV": -3.34, "lower_mark_eV": -6.3, "upper_mark_eV": -0.2}, "La 4f": {"electrons_per_atom": 0.2, "centre_eV": -2.76, "lower_mark_eV": -5.7, "upper_mark_eV": -0.2}, "Re 5d": {"electrons_per_atom": 5.9, "centre_eV": -1.62, "lower_mark_eV": -2.3, "upper_mark_eV": -1.1}, "Cl 3p": {"electrons_per_atom": 5.4, "centre_eV": -5.63, "lower_mark_eV": -6.3, "upper_mark_eV": -5.0}}, "shares_within_0.3_eV_of_the_valence_band_top_percent": {"La 5d": 72, "La 4f": 7, "Cl 3p": 6, "the rest": 14}, "shares_within_0.3_eV_of_the_conduction_band_bottom_percent": {"La 5d": 71, "La 4f": 14, "Cl 3p": 5, "Re 5d": 1, "the rest": 8}, "shares_of_the_highest_filled_state_percent": {"La 5d": 68, "La 4f": 14, "Cl 3p": 6, "the rest": 12}, "shares_of_the_lowest_empty_state_percent": {"La 5d": 72, "La 4f": 13, "Cl 3p": 8, "Re 5d": 2, "the rest": 6}}, "structure": {"cell": {"a": 15.018, "c": 10.101}, "sites": [["La", "3a", 0, 0, 0], ["La", "18f", 0.0331, 0.1672, 0.3401], ["Re", "3b", 0, 0, 0.5], ["Cl", "18f", 0.0248, 0.5697, 0.1644], ["Cl", "18f", 0.0379, 0.1744, 0.8456]], "relaxed_in": "r²SCAN+rVV10", "starting_structure": "a calculated one from the Alexandria database"}, "ground_state": {"method": "r²SCAN+rVV10", "program": "our DFT code", "energy_above_hull_meV_per_atom": 66, "magnetic_order": "antiferromagnetic"}, "notes_on_the_results": {"notes": ["The remaining notes are on the crystal's structure and ground state.", "Each spin is spread over several atoms or lies between them. The spin density's absolute value adds up to 2.56 μB per formula unit, and the moments within atomic spheres, without their signs, to 0.69. The state that counts as parallel spins has a net moment of 2.00 μB per formula unit, though part of that state's own spin density is opposed, so that its absolute value adds up to 2.81.", "In r²SCAN+rVV10, a gap as narrow as this crystal's is often half the real one, or less."]}, "run_times": {"this_property": ["Our DFT code, r²SCAN+rVV10 single point with density of states (40 atoms, 3×3×3 k-mesh, 5×5×5 k-mesh for the density of states, spin-polarised): 4.9 min on 16 vCPUs (Intel Xeon)."]}}